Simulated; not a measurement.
{"formula": "Zr3SiC2", "space_group": "P6_3/mmc", "property": "plasma frequency and Fermi velocity", "method": {"name": "r²SCAN", "program": "The DFT code and BoltzTraP2 26.3.1", "known_error": "In our tests on 28 metals, its plasma frequencies missed the measured ones by 13% in the median and were mostly too high, most of all in the magnets Fe and FeSn, at 1.7 and 2.6 times the measured."}, "notes": ["BoltzTraP2 interpolated the bands from 4264 irreducible k-points. The sums over the Fermi surface are at 300 K, without spin–orbit coupling. The plasma frequency is Drude's, unscreened. All electrons are taken to have one mean free path λ, which isn't calculated. Correlations that make electrons heavier are left out."], "structure": {"cell": {"a": 3.345, "c": 18.844}, "sites": [["Zr", "2a", 0, 0, 0], ["Zr", "4f", "1/3", "2/3", 0.1387], ["Si", "2b", 0, 0, 0.25], ["C", "4f", "1/3", "2/3", 0.5743]], "relaxed_in": "r²SCAN", "starting_structure": "a calculated one from the Alexandria database"}, "values": {"plasma_frequency_eV": 4.62, "rms_fermi_velocity_1e5_m_per_s": 6.77, "resistivity_times_mean_free_path_1e-16_ohm_m2": 16.4, "lowest_plasma_frequency_eV": 4.43, "highest_plasma_frequency_eV": 4.72, "resistivity_times_mean_free_path_along_best_axis_1e-16_ohm_m2": 15.9, "resistivity_times_mean_free_path_along_worst_axis_1e-16_ohm_m2": 17.6}, "ground_state": {"method": "r²SCAN", "program": "dft", "energy_above_hull_meV_per_atom": 76, "magnetic_order": "none"}, "notes_on_the_results": {"notes": ["The plasma frequency is 4.72 eV in the ab plane and 4.43 along c, with a root mean square of 4.62. On their own k-mesh, these sums have 0.27 states per eV and atom at the Fermi level.", "The resistivity times λ is 15.9 × 10⁻¹⁶ Ω m² in the ab plane and 17.6 along c, with a harmonic mean of 16.4."]}, "run_times": {"this_property": ["r²SCAN single point with band energies (12 atoms, 432 k-points, bands at 48 k-points): 20 s on 4 vCPUs (AMD EPYC).", "r²SCAN single point with band energies, 12 runs (12 atoms, 432 k-points): from 10 s (bands at 132 k-points) to 41 s (bands at 1,421 k-points) on 16 vCPUs (AMD EPYC), summing to 4.2 min.", "BoltzTraP2, band interpolation and Boltzmann transport, 5 runs (12 atoms, 6 bands): from 6 s (225 irreducible k-points) to 43 s (1,626 irreducible k-points) on 4 vCPUs (AMD EPYC), summing to 81 s.", "BoltzTraP2, band interpolation and Boltzmann transport (12 atoms, 6 bands, 4,264 irreducible k-points): 1.7 min on 32 vCPUs (Intel Xeon).", "Together these used 2.1 vCPU-hours."]}}